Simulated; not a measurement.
{"formula": "SrMoO4", "space_group": "I4_1/a", "property": "lattice thermal conductivity", "of": {"temperature_K": 600}, "method": {"name": "the phonons' Boltzmann equation with three-phonon, four-phonon and isotope scattering, and wave-like tunnelling between branches, on forces from r²SCAN", "program": "The DFT code, phono3py 4.13 and FourPhonon 1.3, with our own scripts for the force constants", "known_error": "In our test of r²SCAN near 300 K on 7 crystals with such strongly damped phonons, it was typically a factor of 1.4 from the measured value, and mostly too low."}, "notes": ["The conductivity is a mean over directions, for the perfect lattice as it is at 0 K, whether or not that survives to this temperature.", "The force constants were fitted to the forces in 118 randomly displaced supercells, with Born charges found by perturbation theory with r²SCAN.", "The strongest bonds set the cubic forces' share, which says little of a loosely held atom.", "The carriers' medians are weighted by the heat that each mode carries, and that of the free path needn't be the product of the other two. These medians follow whichever modes still carry the heat, so more scattering can raise them.", "Branches are counted from the lowest at each wavevector.", "The phonons' mesh has 810 wavevectors, and a listed mode's share of the heat is that of all its equivalent wavevectors together. The modes nearest Γ also stand for the longer waves that the mesh misses, so their shares, and those of the lowest frequencies, depend on the mesh.", "Tunnelling between branches is in the conductivity, and is left out of the shares of the heat and of the medians. Tunnelling isn't calculated again for any figure in grains, with one isotope or without four-phonon scattering.", "The grains' walls are taken to scatter every phonon.", "Wavevectors q are in the reciprocal axes of the conventional cell.", "The remaining notes are on the crystal's structure and ground state.", "In a wide-gap oxide of Ti, V, Nb, Ta, Mo or W, the gap in r²SCAN is typically 0 to 15% below the measured edge of absorption, by our tests."], "caution": "Some of these results are doubtful; see the notes after them.", "structure": {"origin_choice": 2, "cell": {"a": 5.411, "c": 11.987}, "sites": [["Sr", "4a", 0, 0.25, 0.125], ["Mo", "4b", 0, 0.25, 0.625], ["O", "16f", 0.138, 0.0137, 0.7065]], "relaxed_in": "r²SCAN", "starting_structure": "a measured one from the Crystallography Open Database"}, "values": {"conductivity_W_per_m_K": 2.0, "conductivity_by_axis_W_per_m_K": {"a": 2.1, "b": 2.1, "c": 1.9}, "isotopically_pure_conductivity_W_per_m_K": 2.1, "conductivity_in_100_nm_grains_W_per_m_K": 1.8, "lattice_thermal_diffusivity_mm2_per_s": 0.79, "isochoric_heat_capacity_MJ_per_m3_K": 2.59, "heat_carriers": {"median_free_path_nm": 7.2, "median_speed_km_per_s": 2.5, "median_lifetime_ps": 2.7, "percent_of_heat_capacity_that_carries_half_the_heat": 1.6}, "frequency_below_which_heat_is_carried_cm-1": {"50%": 65, "90%": 295}, "percent_of_heat_by_frequency_cm-1": {"0 to 100": 72, "100 to 200": 16, "200 to 300": 3, "300 to 400": 4, "400 to 500": 0, "500 to 600": 0, "600 to 700": 0, "700 to 800": 0, "800 to 900": 6}, "percent_of_heat_by_branch": {"1": 26, "2": 21, "3": 22, "4": 4, "5": 2, "6": 3, "7 to 36": 21}, "modes_that_carry_the_most_heat": [{"branch": 3, "at": "q = (1/9, 0, 0)", "equivalent_wavevectors": 4, "frequency_cm-1": 35, "speed_km_per_s": 5.2, "lifetime_ps": 9.5, "percent_of_heat": 3.6}, {"branch": 3, "at": "q = (1/9, 0, 1/5)", "equivalent_wavevectors": 8, "frequency_cm-1": 44, "speed_km_per_s": 4.9, "lifetime_ps": 6.2, "percent_of_heat": 3.3}, {"branch": 2, "at": "q = (1/9, 0, 0)", "equivalent_wavevectors": 4, "frequency_cm-1": 21, "speed_km_per_s": 3.6, "lifetime_ps": 12, "percent_of_heat": 2.2}, {"branch": 1, "at": "q = (1/9, 0, 1/5)", "equivalent_wavevectors": 8, "frequency_cm-1": 23, "speed_km_per_s": 2.5, "lifetime_ps": 15, "percent_of_heat": 2.2}, {"branch": 1, "at": "q = (1/9, 1/9, 0)", "equivalent_wavevectors": 4, "frequency_cm-1": 23, "speed_km_per_s": 3.1, "lifetime_ps": 19, "percent_of_heat": 2.1}, {"branch": 3, "at": "q = (0, 0, 1/5)", "equivalent_wavevectors": 2, "frequency_cm-1": 26, "speed_km_per_s": 4.6, "lifetime_ps": 18, "percent_of_heat": 2.0}, {"branch": 1, "at": "q = (1/9, 0, 0)", "equivalent_wavevectors": 4, "frequency_cm-1": 19, "speed_km_per_s": 2.8, "lifetime_ps": 16, "percent_of_heat": 1.7}, {"branch": 1, "at": "q = (1/9, 1/9, 1/5)", "equivalent_wavevectors": 8, "frequency_cm-1": 27, "speed_km_per_s": 2.5, "lifetime_ps": 12, "percent_of_heat": 1.6}], "heat_capacity_weighted_anharmonic_linewidth_percent_of_frequency": 4.4, "cubic_forces_at_classical_thermal_displacements_percent_of_harmonic": 20, "four_phonon_percent_of_heat_carrying_phonons_scattering": 15, "tunnelling_percent_of_conductivity": 20}, "measured": ["The measured thermal conductivity of the lattice is 4.16 W/(m K), along c (quoted by Farley, thesis, 1973).", "The measured thermal conductivity of the lattice is 4.2 W/(m K), in the basal plane, at 300 K, on a single crystal (Popov et al., Crystallography Reports, 2015).", "Defects scatter too, so a real sample's value tends to lie below a perfect crystal's."], "ground_state": {"method": "r²SCAN", "program": "dft", "energy_above_hull_meV_per_atom": 0, "magnetic_order": "none"}, "notes_on_the_results": {"notes": ["The conductivity would be 30% higher without four-phonon scattering, and unchanged in the relaxation-time approximation. The rise without four-phonon scattering is more than those collisions' share suggests, partly since it rests on modes with little other scattering, which are sampled coarsely.", "Our own correction for the longest sound waves, which phono3py's mesh samples poorly, gives 8% of the conductivity.", "At 600 K its phonons are strongly damped. Heat then also shifts their frequencies, which is left out, and can change the value by a third or more.", "A separate calculation of its harmonic spectrum, by frozen waves, found no imaginary mode at its own wavevectors.", "The remaining notes are on the crystal's structure and ground state.", "Learned potentials relaxed some other structures of this formula and put them higher, and DFT didn't calculate them, so one may still be lower."]}, "run_times": {"this_property": ["Drawing of randomly displaced supercells: 2 s on 4 vCPUs (AMD EPYC).", "r²SCAN single point, 102 runs: from 10 s (36 atoms, 4 k-points) to 95 s (60 atoms, 4 k-points) on 4 vCPUs, summing to 59 min.", "r²SCAN single point, 20 runs: from 7 s (36 atoms, 18 k-points) to 21 s (60 atoms, 6 k-points) on 16 vCPUs (AMD EPYC), summing to 3.6 min.", "r²SCAN DFPT permittivity and Born charges with their ground state (12 atoms, 75 k-points): 31 s on 16 vCPUs (AMD EPYC).", "phono3py and FourPhonon, phonon Boltzmann transport with three-phonon scattering and randomly sampled four-phonon processes, after a fit of force constants to given forces (12 atoms, 810 three-phonon q-points): 2.8 min on 16 vCPUs (Intel Xeon).", "Together these used 5.8 vCPU-hours."]}}